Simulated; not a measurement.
{"material": "amorphous Ta₂O₅", "defect": "Hf in place of Ta", "method": "These results are calculated by density functional theory, in the hybrid HSE06 unless a key names another functional. The film is modelled by 6 periodic cells, with no surface, which were chosen from 8 for a low energy and a wide gap. First the learned potential PET-MAD-S 1.6 quenched them from the melt at about 70 K/ps, with springs to keep hot anions from pairing. r²SCAN then aged each by keeping whichever of over 100 local disturbances lowered it, and r²SCAN+rVV10 relaxed it to zero stress. Plain r²SCAN then relaxed its atoms once more. Each site is a random Ta atom of a cell. The film only relaxes about the defect, and isn't melted or annealed with it, so an impurity that was there during growth may be bonded otherwise. Our plane-wave PAW DFT code relaxed each charge at fixed volume and spin, first in r²SCAN (500 eV) from distorted starts and from the neighbouring charges' structures, and then in HSE06 (450 eV) from the best of those, at Γ. Spin–orbit coupling and zero-point motion are left out. Charged cells have Kumagai and Oba's correction, and vertical levels that of Gake et al., both in our own code, with the film's dielectric constants from perturbation theory in r²SCAN, at Γ in one to three of its cells.", "known_error": "In our tests, mostly on vacancies, H and main-group guests in oxides and nitrides, a site's thermodynamic level in HSE06 moved by 0.05 eV in VASP at the same structures (root mean square), by 0.2 in a cell four times as large, and by 0.2 with 60% more starts, which moved a mean of six sites by 0.1. Most hardly moved, and a few by 1 eV or more. Those starts moved HSE06's vertical levels by 0.4 eV, and formation energies in both HSE06 and r²SCAN by 0.2, apart from two sites in Si₃N₄. Where we compared them, HSE06's gaps of such cells lay from about 1.5 eV under measured ones (SiO₂ and AlN) to about 1 over (Nb₂O₅), so whether a level near an edge is in a real film's gap isn't settled.", "check_against_measurements": "In HSE06, eleven vertical levels in amorphous oxides were 0.9 eV from measured absorption, photoemission and detrapping energies (root mean square), which misses our bar of 0.6, though an absorption also has the attraction that these leave out. The error in a change was 1.2 eV, against 2.1 for predicting none. HSE06's thermodynamic levels in two silicate glasses failed against redox potentials in melts: under 80% of pairs were in order, and changes were worse than predicting none. A melt compensates each charge and these cells don't, and the errors follow the defect's charge, by about 1 eV for each unit.", "definitions": "A level is the Fermi level at which two relaxed charges are equal in energy, whatever barrier lies between them. A vertical level keeps the atoms of its first charge, and has no attraction between electron and hole. Each method's edges are its own highest filled and lowest empty levels of the same cell with nothing added. They can be tail states, and they and the film's own traps can lie on the miscoordinated atoms that a fast quench leaves. U is the level at which a charge gains an electron less that at which it loses one. It is given only at sites where every carrier is on or beside the defect, and the spin on the Hf changes in both steps with no bond between anions made or broken, so its mean needn't be the difference of the mean levels. A carrier counts as spread if under about half of it lies in a sphere of 15 atoms' volume. So small a cell can't hold a shallow, hydrogen-like state. A state with no unpaired electron is spin-restricted. Each method has its own state of each charge, which is the lowest that it found, except that one with a spread carrier has to be 0.7 eV lower to count, and one with a carrier trapped elsewhere 0.5 eV. Charges that weren't tried can be lower, as the film itself can trap further carriers. A bond is any contact within 0.45 Å of the covalent radii's sum that no third atom bridges at over 80°. Formation energies have the Fermi level at the method's own valence edge, and exchange atoms with hcp Hf and bcc Ta. They leave out what the glass itself gained, where undoing the defect shows a gain. If the Hf held all the change, its formal valence would be the charge plus 5. An atom's spin or share is that in its Voronoi cell.", "charges_tried": ["0", "−1", "−2"], "site": "3 of 6", "place_angstrom": [3.47, 0.06, 2.2], "bonds_of_the_Ta_that_was_there_in_r2scan": "O at 1.87, O at 1.91, O at 1.96, O at 2.00, O at 2.04, O at 2.29 Å", "the_host_cells_atoms_by_number_of_bonds_in_r2scan": {"O": {"2": 53, "3": 22}, "Ta": {"5": 11, "6": 16, "7": 3}}, "structure_before_relaxing_made_from_the_r2scan_host": {"lattice_angstrom": [[11.624, -0.407, 0.183], [-0.397, 11.579, -0.076], [0.184, -0.077, 10.814]], "positions_angstrom": {"O1": [2.91, 5.74, 5.23], "O2": [9.47, 3.87, 9.41], "O3": [9.46, 6.57, 5.04], "O4": [4.05, 11.35, 11.11], "O5": [1.87, 8.79, 4.01], "O6": [4.8, 4.68, 3.79], "O7": [8.58, 9.22, 6.25], "O8": [9.9, 10.97, 2.96], "O9": [0.18, 5.49, 5.6], "O10": [2.19, 9.93, 1.69], "O11": [-0.23, 8.32, 6.18], "O12": [9.39, 3.57, 1.46], "O13": [-0.16, 4.14, 3.32], "O14": [2.23, 11.22, 5.72], "O15": [3.24, 1.93, 1.43], "O16": [4.48, 6.99, 6.96], "O17": [4.44, 8.81, 9.88], "O18": [5.48, 8.97, 5.09], "O19": [1.56, 3.87, 1.14], "O20": [4.92, 6.21, 9.63], "O21": [5.24, 0.93, 8.6], "O22": [9.74, 9.31, 0.92], "O23": [8.48, 1.84, 3.33], "O24": [10.16, 2.31, 7.24], "O25": [7.59, 8.34, 3.46], "O26": [4.18, 1.59, 3.75], "O27": [10.09, -0.37, 7.92], "O28": [4.41, 3.44, 9.27], "O29": [1.49, 6.33, 2.96], "O30": [11.2, 1.51, 1.53], "O31": [-0.09, 6.08, 8.19], "O32": [5.13, 4.33, 6.66], "O33": [-0.27, 8.4, 2.58], "O34": [5.94, 2.55, 2.35], "O35": [7.23, 10.84, 2.43], "O36": [6.73, 3.68, 8.77], "O37": [1.76, 13.21, -1.05], "O38": [2.32, 7.27, 9.05], "O39": [6.88, 7.98, 7.79], "O40": [6.9, 8.16, 10.64], "O41": [7.65, 4.67, 3.51], "O42": [7.25, 4.02, 0.59], "O43": [9.58, 0.05, 10.85], "O44": [4.47, 10.83, 3.06], "O45": [11.07, 4.9, 0.4], "O46": [9.02, 6.4, 2.07], "O47": [0.69, 7.58, 11.17], "O48": [9.08, 4.74, 6.98], "O49": [2.39, 8.75, 6.8], "O50": [6.99, 10.84, 4.9], "O51": [8.37, 1.56, 9.04], "O52": [4.29, 4.05, 0.85], "O53": [3.9, 2.04, 6.41], "O54": [9.53, 7.35, 7.84], "O55": [-0.35, 10.74, 5.89], "O56": [5.95, 5.96, 11.87], "O57": [0.88, 0.93, 7.91], "O58": [3.18, -1.08, 8.9], "O59": [7.08, 11.04, 7.51], "O60": [3.07, 7.34, 1.13], "O61": [5.25, 8.53, 2.11], "O62": [0.72, -0.31, 0.19], "O63": [7.61, 5.75, 9.79], "O64": [0.04, 9.92, 8.49], "O65": [0.96, 2.04, 5.49], "O66": [4.92, 9.73, 7.63], "O67": [6.52, 6.42, 5.03], "O68": [2.02, 0.41, 3.39], "O69": [6.92, -0.78, 10.13], "O70": [1.96, 4.55, 9.61], "O71": [7.03, 2.34, 6.74], "O72": [9.84, 0.5, 5.37], "O73": [8.9, 9.35, 9.11], "O74": [9.72, 6.78, 10.38], "O75": [2.49, 3.43, 3.85], "Ta76": [10.29, 7.63, 1.27], "Ta77": [10.3, 11.22, 1.13], "Ta78": [0.98, 6.12, 9.67], "Ta79": [8.75, 0.09, 3.91], "Ta80": [5.81, 4.73, 10.26], "Ta81": [4.82, 5.68, 5.52], "Ta82": [10.14, 9.24, 7.38], "Ta83": [10.43, 6.03, 6.7], "Ta84": [1.26, 9.54, 5.57], "Ta85": [11.37, 3.35, 1.74], "Ta86": [1.44, 5.05, 4.26], "Ta87": [9.15, 4.9, 10.83], "Ta88": [5.32, 2.56, 7.62], "Ta89": [5.12, -0.74, 9.55], "Ta90": [1.64, 8.18, 2.1], "Ta91": [2.95, 3.08, 10.59], "Ta92": [7.98, 7.63, 9.27], "Ta93": [4.91, 7.6, 0.51], "Ta94": [6.03, 9.7, 3.36], "Ta95": [8.53, -0.27, 9.2], "Ta96": [7.65, 3.27, 2.39], "Ta97": [1.54, -0.26, 9.19], "Ta98": [6.67, 9.5, 6.53], "Ta99": [4.18, 3.25, 2.73], "Ta100": [2.67, 1.37, 5.02], "Ta101": [11.16, 0.83, 6.7], "Ta102": [8.04, 6.6, 3.88], "Ta103": [8.47, 3.08, 7.84], "Ta104": [3.69, 8.22, 8.07], "Hf105": [3.47, 0.06, 2.2]}}, "gap_in_hse06_ev": 4.79, "gap_in_r2scan_ev": 3.71, "levels": [{"charges": "0/−1", "above_valence_edge_in_hse06_ev": 1.14, "below_conduction_edge_in_hse06_ev": 3.65, "above_valence_edge_in_r2scan_ev": 0.42, "notes_on_hse06": ["Here the spin changes on the atoms beside the Hf, and hardly on the Hf itself."]}, {"charges": "−1/−2", "above_valence_edge_in_hse06_ev": 4.75, "below_conduction_edge_in_hse06_ev": 0.05, "above_valence_edge_in_r2scan_ev": 3.82, "notes_on_hse06": ["Here a carrier lies mainly on the film's atoms beyond the defect's first neighbours at charge −2, in a trap that the film has anyway or that the defect made."]}], "vertical_levels": [{"from_charge": "0", "to_charge": "−1", "above_valence_edge_in_hse06_ev": 3.21, "below_conduction_edge_in_hse06_ev": 1.58}], "states_in_hse06": [{"charge": "0", "unpaired_electrons": 1, "carriers": "on or beside the defect", "lowest_of_the_charges_tried_at_fermi_levels": "below 1.14 eV", "formation_energy_in_r2scan_ev": 0.56, "bonds_of_the_added_Hf": "O at 1.96, O at 2.01, O at 2.03, O at 2.13, O at 2.16, O at 2.31 Å", "atoms_with_most_spin": [{"atom": "O68", "spin": 0.88, "from_the_added_atom_angstrom": 2.2, "bonds": "Hf at 2.16, Ta at 2.17 Å"}, {"atom": "O14", "spin": 0.1, "from_the_added_atom_angstrom": 3.4, "bonds": "Ta at 1.89, Ta at 1.98 Å"}], "other_minima": [{"uncorrected_energy_over_this_in_hse06_ev": 0.37, "unpaired_electrons": 1}, {"uncorrected_energy_over_this_in_hse06_ev": 0.54, "unpaired_electrons": 1}], "unpaired_electrons_tried_in_either_method": [1], "starts": {"HSE06": 3, "r²SCAN": 11}, "largest_force_ev_per_angstrom": 0.03, "relaxed_positions_of_atoms_that_moved_over_0.15_angstrom": {"O14": [2.14, 11.27, 5.3], "O33": [-0.29, 8.23, 2.61], "O49": [2.43, 8.9, 6.77], "O68": [1.78, 0.65, 3.31], "Ta100": [2.69, 1.55, 5.07]}}, {"charge": "−1", "unpaired_electrons": 0, "lowest_of_the_charges_tried_at_fermi_levels": "above 1.14 eV and below 4.75 eV", "formation_energy_in_r2scan_ev": 0.97, "correction_included_in_hse06_ev": -0.06, "bonds_of_the_added_Hf": "O at 1.95, O at 2.01, O at 2.06, O at 2.11, O at 2.20, O at 2.28 Å", "unpaired_electrons_tried_in_either_method": [0], "starts": {"HSE06": 1, "r²SCAN": 8}, "largest_force_ev_per_angstrom": 0.026, "relaxed_positions_of_atoms_that_moved_over_0.15_angstrom": {"O1": [2.92, 5.81, 5.09], "O4": [4.19, 11.25, 11.26], "O5": [1.85, 8.63, 4.03], "O6": [4.83, 4.47, 3.96], "O8": [10.0, 10.9, 2.84], "O10": [1.9, 10.04, 1.74], "O14": [2.02, 11.29, 6.63], "O19": [1.37, 3.69, 0.99], "O22": [9.83, 9.28, 0.8], "O23": [8.44, 1.74, 3.21], "O26": [3.78, 1.58, 3.86], "O27": [10.04, -0.35, 7.76], "O29": [1.34, 6.33, 2.77], "O32": [5.0, 4.33, 6.79], "O34": [5.84, 2.43, 2.43], "O35": [7.34, 10.75, 2.35], "O37": [1.97, 13.18, -1.21], "O44": [4.64, 10.88, 3.18], "O50": [7.17, 10.77, 4.84], "O53": [3.99, 1.98, 6.57], "O57": [0.66, 1.18, 8.02], "O58": [3.24, -1.17, 9.01], "O60": [3.09, 7.53, 1.21], "O62": [0.7, -0.16, -0.09], "O64": [0.07, 10.01, 8.36], "O68": [2.33, -0.4, 4.27], "O72": [9.96, 0.66, 5.18], "O75": [2.38, 3.71, 3.53], "Ta77": [10.34, 11.2, 0.98], "Ta79": [8.86, 0.02, 3.79], "Ta84": [1.27, 9.7, 5.49], "Ta86": [1.39, 5.18, 4.15], "Ta88": [5.39, 2.59, 7.77], "Ta97": [1.61, -0.18, 8.93], "Ta100": [2.72, 1.13, 5.47]}}, {"charge": "−2", "unpaired_electrons": 1, "carriers": "some trapped elsewhere in the film", "lowest_of_the_charges_tried_at_fermi_levels": "above 4.75 eV", "formation_energy_in_r2scan_ev": 4.79, "correction_included_in_hse06_ev": -0.05, "bonds_of_the_added_Hf": "O at 1.95, O at 2.01, O at 2.05, O at 2.11, O at 2.21, O at 2.29 Å", "atoms_with_most_spin": [{"atom": "Ta103", "spin": 0.32, "from_the_added_atom_angstrom": 7.9, "bonds": "O at 1.96, O at 1.96, O at 1.97, O at 1.98, O at 2.00, O at 2.07 Å"}, {"atom": "Ta83", "spin": 0.18, "from_the_added_atom_angstrom": 7.9, "bonds": "O at 1.87, O at 1.90, O at 1.96, O at 2.02, O at 2.06, O at 2.20 Å"}], "unpaired_electrons_tried_in_either_method": [1], "starts": {"HSE06": 2, "r²SCAN": 10}, "largest_force_ev_per_angstrom": 0.044, "relaxed_positions_of_atoms_that_moved_over_0.15_angstrom": {"O1": [2.93, 5.84, 5.06], "O4": [4.18, 11.26, 11.26], "O5": [1.86, 8.63, 4.02], "O6": [4.83, 4.47, 3.97], "O8": [10.0, 10.9, 2.85], "O10": [1.9, 10.04, 1.74], "O14": [2.01, 11.29, 6.63], "O19": [1.39, 3.72, 1.02], "O22": [9.84, 9.28, 0.81], "O23": [8.44, 1.74, 3.21], "O26": [3.78, 1.57, 3.86], "O27": [10.04, -0.35, 7.77], "O28": [4.47, 3.44, 9.43], "O29": [1.32, 6.33, 2.78], "O32": [4.98, 4.34, 6.78], "O34": [5.85, 2.42, 2.44], "O35": [7.35, 10.76, 2.35], "O37": [1.96, 13.18, -1.19], "O44": [4.64, 10.87, 3.17], "O50": [7.16, 10.78, 4.84], "O52": [4.2, 4.07, 0.98], "O53": [3.96, 1.98, 6.58], "O57": [0.67, 1.18, 8.03], "O58": [3.23, -1.19, 9.01], "O60": [3.1, 7.52, 1.22], "O62": [0.7, -0.17, -0.09], "O64": [0.07, 10.01, 8.36], "O68": [2.32, -0.4, 4.27], "O72": [9.95, 0.67, 5.19], "O75": [2.38, 3.7, 3.56], "Ta77": [10.35, 11.2, 0.98], "Ta79": [8.87, 0.02, 3.8], "Ta84": [1.27, 9.7, 5.49], "Ta86": [1.39, 5.18, 4.16], "Ta88": [5.4, 2.6, 7.75], "Ta97": [1.61, -0.18, 8.93], "Ta100": [2.71, 1.13, 5.47]}}]}